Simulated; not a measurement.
{"formula": "CaCu2In", "space_group": "Pmma", "property": "plasma frequency and Fermi velocity", "method": {"name": "r²SCAN", "program": "The DFT code and BoltzTraP2 26.3.1", "known_error": "In our tests on 28 metals, its plasma frequencies missed the measured ones by 13% in the median and were mostly too high, most of all in the magnets Fe and FeSn, at 1.7 and 2.6 times the measured."}, "notes": ["BoltzTraP2 interpolated the bands from 585 irreducible k-points. The sums over the Fermi surface are at 300 K, without spin–orbit coupling. The plasma frequency is Drude's, unscreened. All electrons are taken to have one mean free path λ, which isn't calculated. Correlations that make electrons heavier are left out."], "values": {"plasma_frequency_eV": 5.3, "rms_fermi_velocity_1e5_m_per_s": 7.28, "resistivity_times_mean_free_path_1e-16_ohm_m2": 13.7, "lowest_plasma_frequency_eV": 4.67, "highest_plasma_frequency_eV": 6.25, "resistivity_times_mean_free_path_along_best_axis_1e-16_ohm_m2": 9.95, "resistivity_times_mean_free_path_along_worst_axis_1e-16_ohm_m2": 17.2}, "structure": {"cell": {"a": 5.183, "b": 4.058, "c": 7.27}, "sites": [["Ca", "2e", 0.25, 0, 0.2975], ["Cu", "2b", 0, 0.5, 0], ["Cu", "2e", 0.25, 0, 0.903], ["In", "2f", 0.25, 0.5, 0.6543]], "relaxed_in": "r²SCAN", "starting_structure": "a calculated one from the Alexandria database"}, "ground_state": {"method": "r²SCAN", "program": "dft", "energy_above_hull_meV_per_atom": 28, "magnetic_order": "none"}, "notes_on_the_results": {"notes": ["The plasma frequency is 6.25 eV along b, 4.84 along c and 4.67 along a, with a root mean square of 5.30. On their own k-mesh, these sums have 0.39 states per eV and atom at the Fermi level.", "The resistivity times λ is 9.95 × 10⁻¹⁶ Ω m² along b, 16.7 along a and 17.2 along c, with a harmonic mean of 13.7."]}, "run_times": {"this_property": ["r²SCAN single point with band energies (8 atoms, 280 k-points, bands at 96 k-points): 21 s on 4 vCPUs (AMD EPYC).", "r²SCAN single point with band energies, 4 runs (8 atoms, 280 k-points): from 7 s (bands at 240 k-points) to 16 s (bands at 320 k-points) on 16 vCPUs (AMD EPYC), summing to 46 s.", "BoltzTraP2, band interpolation and Boltzmann transport, 3 runs (8 atoms, 6 bands): from 10 s (96 irreducible k-points) to 16 s (585 irreducible k-points) on 4 vCPUs (AMD EPYC), summing to 40 s.", "Together these used 16 vCPU-minutes."]}}